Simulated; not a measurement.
{"formula": "Ti3Ni4Sb4", "space_group": "I-42m", "property": "piezoelectric response", "method": {"name": "r²SCAN, from the Berry phases and stresses of strained cells, the Born charges and the vibrations at Γ, at 0 K", "program": "dft", "known_error": "In our tests of r²SCAN on three crystals like wurtzite, d₃₃ was 2 to 20% from the measured one, and a soft crystal's coefficients, or those whose electrons' and atoms' parts largely cancel, can be much further off."}, "notes": ["The coefficients are the independent ones of one domain, in Voigt's notation, with x along a and y in the plane of a and b. e is for a held strain, and d for a free crystal. Both change sign in the inverted crystal.", "The values leave out spin–orbit coupling."], "caution": "The crystal's structure or ground state is in some doubt; see the notes after the results.", "structure": {"cell": {"a": 5.878, "c": 11.621}, "sites": [["Ti", "2a", 0, 0, 0], ["Ti", "4d", 0, 0.5, 0.25], ["Ni", "8i", 0.236, 0.236, 0.1295], ["Sb", "4c", 0, 0.5, 0], ["Sb", "4e", 0, 0, 0.2641]], "relaxed_in": "r²SCAN", "starting_structure": "a calculated one from the Open Quantum Materials Database"}, "values": {"largest_longitudinal_e_C_per_m2": 0.45, "largest_longitudinal_d_pC_per_N": 3.2, "largest_shear_d_pC_per_N": 5.6, "size_of_hydrostatic_d_pC_per_N": 0.0, "largest_longitudinal_g_mV_m_per_N": 14.2, "largest_thickness_coupling_k2_percent": 0.4, "largest_shear_thickness_coupling_k2_percent": 1.0, "largest_clamped_film_e31f_C_per_m2": 0.43, "largest_harvesting_figure_GPa": 0.83, "e_C_per_m2": {"e14": -0.39, "e36": -0.4}, "d_pC_per_N": {"d14": -5.6, "d36": -5.4}, "elastic_constants_GPa": {"C11": 216, "C12": 83.7, "C13": 80.9, "C33": 209, "C44": 69.4, "C66": 74.0}}, "ground_state": {"method": "r²SCAN", "program": "dft", "energy_above_hull_meV_per_atom": 0, "magnetic_order": "none"}, "notes_on_the_results": {"notes": ["The longitudinal e is largest in size along (x, y, z) = (0.58, 0.58, 0.58), at −0.45 C/m². Of that, −0.07 comes from the electrons with the atoms held, and −0.38 from the atoms' shifts, to which the vibration at 240 cm⁻¹ (49% Ni, 37% Sb and 15% Ti, by kinetic energy) gives −0.20.", "A plate's most nearly longitudinal thickness vibration has a coupling k² of up to 0.4%, with the plate's normal along (x, y, z) = (0.57, 0.57, 0.59). Along it, the static permittivity with the cell held is 25.1, and the stiffness against stretching is 220 GPa. A shear thickness vibration's k² is up to 1.0%, with the normal along the lattice's [110]. Its motion is along (x, y, z) = (0.00, 0.00, 1.00), with an e of 0.39 C/m² in size and a stiffness at zero field of 69.4 GPa. The static permittivity along that normal is 25.3.", "In a film that its substrate holds in the plane, the transverse coefficient e₃₁,f, which is the charge on its faces for a stretch in the plane, is up to 0.43 C/m² in size, with the film's normal along (x, y, z) = (0.43, 0.43, 0.80). With that normal, e₃₁,f is +0.43 C/m² for a stretch along (x, y, z) = (0.71, −0.71, 0.00), against +0.15 for one across that. Of the +0.43, +0.04 comes from the electrons with the atoms held, and +0.39 from the atoms' shifts, to which the vibration at 212 cm⁻¹ (37% Ni, 35% Ti and 28% Sb, by kinetic energy) gives +0.23. The harvesting figure e₃₁,f²/ε is up to 0.83 GPa, with the normal along (x, y, z) = (0.42, 0.42, 0.80), where the film's relative permittivity is 25.1.", "In size, the largest longitudinal d is 3.2 pC/N, along (x, y, z) = (0.58, 0.58, 0.58). The largest voltage coefficient g of a plate with electrodes on its faces, which is d over the free crystal's permittivity, both along its normal, is 14.2 mV m/N, along (x, y, z) = (0.58, 0.58, 0.58). The largest shear coefficient of any cut is 5.6 pC/N in size, with the field along a, and the shear in the plane normal to the field. The crystal isn't polar, so an equal pressure on all sides gives no polarisation.", "The remaining notes are on the crystal's structure and ground state.", "Without spin–orbit coupling, a narrow gap in r²SCAN of a compound of Sb, Te, Hg or Tl can be too wide as well as too narrow."]}, "run_times": {"this_property": ["r²SCAN DFPT Γ-point phonons, permittivity and Born charges with their ground state (11 atoms, 147 k-points, further k-points of its own for the field's response): 2.4 min on 16 vCPUs (Intel Xeon).", "r²SCAN single point with Berry-phase polarisation, 5 runs (11 atoms, 6×6×6 k-mesh): 38 to 76 s each on 4 vCPUs (Intel Xeon), summing to 4.9 min.", "Together these used 57 vCPU-minutes."]}}